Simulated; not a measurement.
{"formula": "AgNpBr5", "space_group": "C2/c", "property": "magnetic ground state among collinear orders", "method": {"name": "r²SCAN+U (U = 1 eV on Np)", "program": "dft", "known_error": "Our tests don't give its error for the magnetic order of a compound of Np or Pu, and it can choose the wrong order, or give one to a crystal that really has none."}, "notes": ["The moments are spins alone, and a site's is that within a sphere whose radius is about 0.4 of its atom's shortest bond.", "A label such as Br2 counts that element's sites, in the structure's order.", "The values with spin–orbit coupling rest on a further run, with no atom moved and the spins started along c. All the others leave it out. A small change in an actinide's spin doesn't show that the coupling matters little.", "The moments on neptunium are the spins alone, without the orbital moment, which opposes the spin and is usually as large or larger. The real moments on neptunium, and their order, may be quite different, or they may vanish."], "caution": "Some of these results are doubtful; see the notes after them.", "values": {"magnetic_order": "antiferromagnetic", "kind_of_order_is_decided_in_this_method": true, "net_moment_μB_per_formula_unit": 0.0, "site_moments_μB": {"Np": [3.0, -3.0], "Br2": [0.04, -0.04], "Br3": [0.04, -0.04]}, "with_spin_orbit": {"sizes_of_spin_moments_μB": {"Np": 2.85}}, "without_it_on_the_same_k_points": {"sizes_of_spin_moments_μB": {"Np": 3.0}}, "list_of_orders": [{"order": "the ground state's order (spins opposed in all of the Np–Np pairs at 5.60 Å and none at 7.26 Å)", "energy_meV_per_magnetic_atom": -1.0}, {"order": "spins opposed in all of the Np–Np pairs at 5.60 Å and all at 7.26 Å", "energy_meV_per_magnetic_atom": -0.7}, {"order": "spins opposed in half of the Np–Np pairs at 5.60 Å and all at 7.26 Å", "energy_meV_per_magnetic_atom": -0.5}, {"order": "spins opposed in half of the Np–Np pairs at 5.60 Å and none at 7.26 Å", "energy_meV_per_magnetic_atom": -0.5}, {"order": "parallel spins", "energy_meV_per_magnetic_atom": 0}]}, "structure": {"cell": {"a": 10.741, "b": 9.784, "c": 10.943, "beta": 117.79}, "sites": [["Ag", "4e", 0, 0.1155, 0.25], ["Np", "4c", 0.25, 0.25, 0], ["Br", "4e", 0, 0.6883, 0.25], ["Br", "8f", 0.1116, 0.3135, 0.1476], ["Br", "8f", 0.1832, 0.0226, 0.4942]], "relaxed_in": "r²SCAN+U (U = 1 eV on Np)", "starting_structure": "a calculated one from the Alexandria database"}, "ground_state": {"method": "r²SCAN+U", "program": "dft", "energy_above_hull_meV_per_atom": 29}, "notes_on_the_results": {"notes": ["By their coarse meshes of k-points, the list's energies can be several meV off.", "Spins are opposed in all of the Np–Np pairs at 5.60 Å and in none at 7.26 Å. The spins form alternating (001) layers, 4.8 Å apart. The pairs that Br bridges at over 140° are Np–Br–Np at 5.60 Å (156°), all opposed.", "This is the lowest state found from 12 collinear starts. The list's distances and energies, per Np, are from rougher runs with fewer k-points, on the structure relaxed from parallel spins. With the full k-points, and relaxed only where that promised a gain, this state lies 1.0 meV per Np below parallel spins. Relaxing this order promised next to no gain, so its structure is the one to which the parallel start relaxed. The list leaves out further states, from −0.4 up.", "The electrons with a U may settle in several states, and this is the lowest that a search found in this cell."]}}